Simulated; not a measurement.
{"formula": "Rb4ZnBi2", "space_group": "R-3m", "property": "effective masses", "method": {"name": "r²SCAN+rVV10 without spin–orbit coupling or phonons, as the bare bands' conductivity masses, averaged over each edge's carriers at 300 K", "program": "The DFT code and BoltzTraP2 26.3.1"}, "notes": ["A carrier's mass is the harmonic mean over directions.", "The distance to the next band is the least at one k-point, among the states within 0.1 eV of the edge.", "Spin–orbit coupling on its heavy atoms can change the masses markedly.", "Coordinates of k are in the reciprocal axes of the conventional cell.", "The remaining notes are on the crystal's structure and ground state.", "The ground state's two gaps alone don't show whether spin–orbit coupling has inverted the bands.", "Without spin–orbit coupling, the gap in r²SCAN+rVV10 of a compound of Pb, Bi or Po can be far wider than the real one, as it is in PbTe and Bi₂Te₃.", "With spin–orbit coupling a gap in r²SCAN+rVV10 is usually too narrow, unless the bands are inverted, so it needn't be nearer the real one than the gap without."], "caution": "Some of these results are doubtful; see the notes after them.", "structure": {"cell": {"a": 6.265, "c": 29.909}, "sites": [["Rb", "6c", 0, 0, 0.2085], ["Rb", "6c", 0, 0, 0.3745], ["Zn", "3a", 0, 0, 0], ["Bi", "6c", 0, 0, 0.0851]], "relaxed_in": "r²SCAN+rVV10", "starting_structure": "a calculated one from the Open Quantum Materials Database"}, "values": {"electron_mass_mₑ": 0.22, "electron_masses_by_direction_mₑ": {"in the ab plane": 0.24, "along c": 0.2}, "electron_density_of_states_mass_mₑ": 0.22, "effective_density_of_conduction_states_at_300_K_per_cm3": 2.5e+18, "conduction_bottom_at": "Γ", "distance_to_the_next_conduction_band_eV": 1.66, "hole_mass_mₑ": 3.0, "hole_masses_by_direction_mₑ": {"in the ab plane": 2.2, "along c": 12}, "hole_density_of_states_mass_mₑ": 9.5, "effective_density_of_valence_states_at_300_K_per_cm3": 7.3e+20, "valence_top_at": "zone-boundary point k = (0.5, 0, 0.5)", "distance_to_the_next_valence_band_eV": 0.0}, "ground_state": {"method": "r²SCAN+rVV10", "program": "dft", "energy_above_hull_meV_per_atom": 10, "magnetic_order": "none"}, "notes_on_the_results": {"notes": ["Spin–orbit coupling may invert these bands, which would make these masses false.", "With spin–orbit coupling the valence top is at Γ, so the holes' masses may differ from these.", "The remaining notes are on the crystal's structure and ground state.", "The crystal lies 10 meV per atom above another structure of this formula, one built by analogy with a form of K₄ZnBi₂, in space group C222_1."], "on_the_method": {"known_error": "We have no test on bands as narrow as its holes', whose masses depend strongly on the functional, and whose real carriers often hop as small polarons."}}, "run_times": {"this_property": ["r²SCAN+rVV10 single point with band energies, 3 runs (7 atoms, 108 k-points): from 11 s (bands at 28 k-points) to 29 s (bands at 41 k-points) on 4 vCPUs (Intel Xeon), summing to 59 s.", "r²SCAN+rVV10 single point with band energies, 4 runs (7 atoms, 108 k-points): from 6 s (bands at 178 k-points) to 12 s (bands at 320 k-points) on 16 vCPUs (AMD EPYC), summing to 34 s.", "BoltzTraP2, band interpolation and Boltzmann transport (7 atoms, 4 bands, 421 irreducible k-points): 13 s on 4 vCPUs (AMD EPYC).", "Together these used 14 vCPU-minutes."]}}